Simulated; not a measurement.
{"formula": "KEuVO4", "space_group": "Cmcm", "property": "band gap", "method": {"name": "HSE06, without phonons or spin–orbit coupling", "program": "our DFT code", "known_error": "In our tests on three rock-salt chalcogenides of divalent europium, HSE06's gap was 1 to 1.5 eV narrower than the measured one, and we have no test on its other compounds."}, "notes": ["The least direct gap is taken within one spin.", "With divalent europium this gap depends on the code: VASP's is usually about 0.3 eV narrower than our DFT code's.", "HSE06 with spin–orbit coupling isn't set up here for magnets.", "Coordinates of k are in the reciprocal axes of the conventional cell.", "The remaining notes are on the crystal's structure and ground state.", "r²SCAN can make the volume of a compound of divalent Eu 5% too small.", "r²SCAN puts europium's filled 4f states too high, so the real gap may be much wider than r²SCAN's.", "r²SCAN can choose the wrong magnetic order, or give one to a crystal that really has none."], "caution": "The crystal's structure or ground state is in some doubt; see the notes after the results.", "values": {"band_gap_eV": 1.34, "gap_type": "indirect", "valence_top_at": "zone-boundary point k = (0.5, 0.5, 0)", "conduction_bottom_at": "Γ", "least_direct_gap_eV": 1.39, "least_direct_gap_at": "Γ", "band_gap_with_spin_orbit_eV": null}, "structure": {"cell": {"a": 5.922, "b": 9.813, "c": 7.727}, "sites": [["K", "4c", 0, 0.3145, 0.25], ["Eu", "4a", 0, 0, 0], ["V", "4c", 0, 0.6565, 0.25], ["O", "8f", 0, 0.2389, 0.5747], ["O", "8g", 0.2417, 0.5524, 0.25]], "relaxed_in": "r²SCAN", "starting_structure": "a calculated one from the Open Quantum Materials Database"}, "ground_state": {"method": "r²SCAN", "program": "our DFT code", "energy_above_hull_meV_per_atom": 42, "band_gap_eV": 0.05, "magnetic_order": "ferromagnetic"}, "notes_on_the_results": {"notes": ["Both edges belong to the majority spin.", "The remaining notes are on the crystal's structure and ground state.", "The crystal lies 42 meV per atom above another structure of this formula, one built by analogy with a form of KSrVO₄, in space group P2_12_12_1."]}, "run_times": {"this_property": ["Our DFT code, HSE06 single point with band energies (14 atoms, 45 k-points, bands at 6 k-points, spin-polarised): 24 s on 16 vCPUs (AMD EPYC)."]}}